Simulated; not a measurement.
{"formula": "Sn3Se2S2", "space_group": "C2/m", "property": "spin–orbit splittings at the band edges", "method": {"name": "r²SCAN with spin–orbit coupling", "program": "dft", "known_error": "In our tests on 11 semiconductors with no atom heavier than tellurium, r²SCAN's split-off energies were typically 5% under the measured ones (in Carrier and Wei, arXiv:cond-mat/0403409), while its gaps are usually too narrow, and its spin splittings have had only one test against measurement (Sakano et al., arXiv:1205.3005)."}, "notes": ["The bands, and so the gap, were made self-consistent with spin–orbit coupling, with no atom moved.", "The crystal has an inversion, which with time reversal keeps every level twofold, so no band's spins are split.", "Coordinates of k are in the reciprocal axes of the conventional cell."], "caution": "The crystal's structure or ground state is in some doubt; see the notes after the results.", "structure": {"cell": {"a": 15.03, "b": 3.884, "c": 6.374, "beta": 105.11}, "sites": [["Sn", "2a", 0, 0, 0], ["Sn", "4i", 0.2492, 0, 0.2623], ["Se", "4i", 0.4203, 0, 0.72], ["S", "4i", 0.1522, 0, 0.8501]], "relaxed_in": "r²SCAN+rVV10", "starting_structure": "a calculated one from the Alexandria database"}, "values": {"r²SCAN_gap_without_the_coupling_eV": 0.43, "r²SCAN_gap_with_the_coupling_eV": 0.42, "valence_top_at": "near k = (0.56, 0.06, −0.47)", "conduction_bottom_at": "near k = (0, 0.38, 0)", "valence_spin_splitting_meV": 0, "valence_spin_splitting_coefficient_α_eV_Å": 0, "conduction_spin_splitting_meV": 0, "conduction_spin_splitting_coefficient_α_eV_Å": 0}, "ground_state": {"method": "r²SCAN+rVV10", "program": "dft", "energy_above_hull_meV_per_atom": 70, "magnetic_order": "none"}, "notes_on_the_results": {"notes": ["Without the coupling, neither edge is a threefold level that lies clear of the other bands, so no split-off energy is given.", "The remaining notes are on the crystal's structure and ground state.", "The crystal's relaxation moved far from the starting structure.", "Another structure of this formula, one from Alexandria in space group C2/m too but with its atoms arranged differently, lies 26 meV per atom below the crystal.", "In r²SCAN+rVV10, a gap as narrow as this crystal's is often half the real one, or less."]}, "run_times": {"this_property": ["r²SCAN single point, 2 runs (7 atoms): 8 s (60 k-points) and 14 s (225 k-points) on 4 vCPUs (AMD EPYC).", "r²SCAN single point with band energies (7 atoms, 135 k-points, bands at 227 k-points): 10 s on 16 vCPUs (AMD EPYC).", "r²SCAN single point with band energies, 2 runs (7 atoms, 135 k-points): 16 s (bands at 69 k-points) and 17 s (bands at 71 k-points) on 4 vCPUs (AMD EPYC).", "r²SCAN+SOC single point with band energies (7 atoms, 96 k-points, with a search for the band edges over many further k-points): 12 s on 16 vCPUs (AMD EPYC).", "Together these used 9.5 vCPU-minutes."]}}